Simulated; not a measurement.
{"formula": "Lu2Sn2O7", "space_group": "Fd-3m", "property": "surface energy and band edges", "of": {"face": "(3 3 1)", "terminations": ["O, with Lu3SnO4 at 0.30 Å beneath it as cut", "O, with 2 O at 0.26 Å beneath it as cut"]}, "method": {"name": "r²SCAN on a slab", "program": "dft"}, "notes": ["The cut parts a slightly buckled plane of atoms, and a face that ends in the whole plane can have very different values.", "The cut breaks 12.1 Lu–O (2.23 to 2.45 Å) and 7.8 Sn–O (2.04 Å) bonds per nm², for the two new faces together.", "The slab's two sides differ, so its energy and stress are their means, and any pair of numbers is in the order of the terminations.", "The slab is bare and stoichiometric. A learned potential (PET-OMat) chose its cut.", "The values leave out spin–orbit coupling.", "The remaining notes are on the crystal's structure and ground state.", "The gap in r²SCAN is typically 20 to 30% too narrow, by our tests."], "caution": "Some of these results are doubtful; see the notes after them.", "structure": {"origin_choice": 2, "cell": {"a": 10.3}, "sites": [["Lu", "16c", 0, 0, 0], ["Sn", "16d", 0.5, 0.5, 0.5], ["O", "8a", 0.125, 0.125, 0.125], ["O", "48f", 0.4098, 0.125, 0.125]], "relaxed_in": "r²SCAN", "starting_structure": "a calculated one from the Materials Project", "slab": {"atoms": 176, "thickness_A": 18.9, "surface_cell": {"a": 7.28, "b": 16.29, "gamma": 77.1}}}, "values": {"mean_surface_energy_J_per_m2": null, "ionisation_energy_eV": null, "electron_affinity_eV": null}, "ground_state": {"method": "r²SCAN", "program": "dft", "energy_above_hull_meV_per_atom": 0, "magnetic_order": "none"}, "notes_on_the_results": {"notes": ["As cut, the slab has an electric field inside, from a polar cut or from charge that passes between its sides, and it wasn't relaxed. Another termination of this face needn't have one. Such a field tilts a slab's levels, and makes its energy depend on its thickness. So its figures are unreliable, and none is given as a value."], "on_the_method": {"known_error": "None applies, since it gives no value."}}, "run_times": {"this_property": ["The learned potential PET-OMat, first guess at the structure, which DFT may not use (22 atoms): 11 s on 4 vCPUs (AMD EPYC).", "The learned potential PET-OMat, screening and relaxations of candidate slabs, 5 runs: from 82 s (at most 128 atoms, 1 face) to 6.9 min (at most 128 atoms, 7 faces) on 16 vCPUs, summing to 16 min.", "r²SCAN single point, 25 runs: from 20 s (66 atoms, 6 k-points, cell with vacuum) to 19 min (176 atoms, 32 k-points, cell with vacuum) on 16 vCPUs, summing to 1.9 h.", "r²SCAN single point, 4 runs: from 12 s (22 atoms, 45 k-points) to 29 s (44 atoms, 30 k-points) on 4 vCPUs (AMD EPYC), summing to 80 s.", "r²SCAN single point (132 atoms, 40 k-points, cell with vacuum): 8.0 min on 32 vCPUs (AMD EPYC).", "r²SCAN relaxation in a fixed cell, 6 runs (cell with vacuum): from 42 s (66 atoms, 6 k-points, 6 steps) to 24 min (176 atoms, 15 k-points, 8 steps) on 16 vCPUs (AMD EPYC), summing to 36 min.", "HSE06 single point (22 atoms, 3×3×3 k-mesh): 18 s on 16 vCPUs (Intel Xeon).", "r²SCAN single point with band energies (22 atoms, 3×3×3 k-mesh, bands at 1 k-point): 6 s on 4 vCPUs (AMD EPYC).", "HSE06 single point (110 atoms, 6 k-points, cell with vacuum): 2.9 h on 32 vCPUs (Intel Xeon).", "HSE06 single point (66 atoms, 6 k-points, cell with vacuum): 88 min on 16 vCPUs (AMD EPYC).", "Together these used 163 vCPU-hours.", "These runs were for 7 cuts of its faces together."]}}